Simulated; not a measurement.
{"formula": "LiLaW2O8", "space_group": "P-1", "property": "effective masses", "method": {"name": "r²SCAN without spin–orbit coupling or phonons, as the bare bands' conductivity masses, averaged over each edge's carriers at 300 K", "program": "The DFT code and BoltzTraP2 26.3.1"}, "notes": ["A carrier's mass is the harmonic mean over directions.", "The distance to the next band is the least at one k-point, among the states within 0.1 eV of the edge.", "Spin–orbit coupling on its heavy atoms can change the masses markedly.", "Coordinates of k are in the reciprocal axes of the conventional cell.", "The remaining notes are on the crystal's structure and ground state.", "In a wide-gap oxide of Ti, V, Nb, Ta, Mo or W, the gap in r²SCAN is typically 0 to 15% below the measured edge of absorption, by our tests."], "caution": "Some of these results are doubtful; see the notes after them.", "structure": {"cell": {"a": 7.134, "b": 7.401, "c": 7.599, "alpha": 114.19, "beta": 115.54, "gamma": 91.03}, "sites": [["Li", "2i", 0.2549, 0.1711, 0.0014], ["La", "2i", 0.1834, 0.7868, 0.4579], ["W", "2i", 0.2554, 0.7931, 0.0237], ["W", "2i", 0.3575, 0.4014, 0.7175], ["O", "2i", 0.0385, 0.802, 0.0847], ["O", "2i", 0.1404, 0.493, 0.8049], ["O", "2i", 0.1823, 0.1487, 0.5711], ["O", "2i", 0.1808, 0.8658, 0.8102], ["O", "2i", 0.2945, 0.4875, 0.5204], ["O", "2i", 0.3854, 0.6691, 0.2534], ["O", "2i", 0.4417, 0.0305, 0.2446], ["O", "2i", 0.485, 0.3277, 0.013]], "relaxed_in": "r²SCAN", "starting_structure": "a calculated one from the Materials Project"}, "values": {"electron_mass_mₑ": 8.3, "electron_masses_by_direction_mₑ": {"at 18° from the normal to the bc plane": 6.8, "at 17° from [011]": 7.4, "at 10° from [11−1]": 12}, "electron_density_of_states_mass_mₑ": 9.0, "effective_density_of_conduction_states_at_300_K_per_cm3": 6.8e+20, "conduction_bottom_at": "near k = (0.14, −0.2, 0.41)", "distance_to_the_next_conduction_band_eV": 0.25, "hole_mass_mₑ": 7.0, "hole_masses_by_direction_mₑ": {"at 12° from [1−10]": 4.1, "at 11° from [110]": 7.9, "at 5° from the normal to the ab plane": 17}, "hole_density_of_states_mass_mₑ": 7.8, "effective_density_of_valence_states_at_300_K_per_cm3": 5.5e+20, "valence_top_at": "near k = (−0.44, 0.06, 0.34)", "distance_to_the_next_valence_band_eV": 0.0}, "ground_state": {"method": "r²SCAN", "program": "dft", "energy_above_hull_meV_per_atom": 0, "magnetic_order": "none"}, "notes_on_the_results": {"on_the_method": {"known_error": "We have no test on bands as narrow as its electrons' and holes', whose masses depend strongly on the functional, and whose real carriers often hop as small polarons."}}, "run_times": {"this_property": ["r²SCAN single point with band energies, 5 runs (24 atoms, 36 k-points): from 7 s (bands at 60 k-points) to 39 s (bands at 92 k-points) on 16 vCPUs, summing to 2.1 min.", "r²SCAN single point with band energies (24 atoms, 36 k-points, bands at 2 k-points): 22 s on 4 vCPUs (Intel Xeon).", "BoltzTraP2, band interpolation and Boltzmann transport (24 atoms, 11 bands, 422 irreducible k-points): 8 s on 4 vCPUs (AMD EPYC).", "Together these used 36 vCPU-minutes."]}}